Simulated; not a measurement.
{"fragment": "Co(CH2CHCH2)(CO)", "formula": "CoC4H5O", "face": "CoAl(110)", "about": "Part of a network of reactions for the thermal atomic layer deposition of CoAl on itself. The slab was cut from the crystal at rev-vdW-DF2's lattice (a = 2.839 Å), and is 6.2 Å thick, with its lowest 50% of atoms held and Al and Co outermost. It's the face that NiAl and RhAl have lowest in rev-vdW-DF2, and its surface energy is 5% above that of CoAl's own lowest, (210), at the middle of the film's range of chemical potentials. In rev-vdW-DF2's tests of this slab with Cl, CO and an adatom, a finer k-mesh than the energies' moved an energy of adsorption by up to 0.02 eV (0.8%), a wider cell (where the site was the same) by 0.006 eV (0.3%), and more held layers by 0.04 eV (1.9%), where the percentages are of those energies' mean size. The clean slab has no moment in rev-vdW-DF2, but r²SCAN+rVV10 has a magnetic state that is 41 meV an atom lower, which isn't used.", "method": "Plane-wave PAW DFT. rev-vdW-DF2 made the structures and vibrations, from starts that learned potentials proposed, and r²SCAN+rVV10, optB88-vdW and RPBE are single points on those structures. optB88-vdW is close kin to rev-vdW-DF2, so their agreement shows little, and RPBE has no dispersion, so it binds large fragments too weakly. A star marks what is adsorbed. Each fragment is alone in its cell on a clean face, where a film that grows is crowded and rough. Energies are electronic, with no zero-point energy unless they say so. The slab is Al32Co32, with its lowest 32 atoms held, in a cell of 0.91 nm² by 22.5 Å, with a dipole correction. Its k-mesh is 2×2 shifted for structures and 3×3 shifted for energies, which are extrapolated from a Gaussian smearing of 0.2 eV. Each energy had a search for lower electronic states. rev-vdW-DF2's also tested for a magnet, and the other methods have spin only where it found one. Free molecules and solids were relaxed in rev-vdW-DF2 too, in cells and meshes of their own, and each method has one cutoff for them and the slab. Atoms count as bonded within 1.22 times the sum of their covalent radii plus 0.1 Å, and hollows of different stacking aren't told apart. Wavenumbers are with the slab held still, so by the reduced mass the stretch of a bond to one of its atoms is too low, by up to about half where that atom is much the lighter.", "search": "The learned potential PET-MAD relaxed 112 starts, which were made by docking it at random sites. It then tried 96 changes to the lowest. Another learned potential relaxed 144 more starts. DFT relaxed 6 of the proposed structures.", "known_errors": ["Against 9 binding energies of H, O and small molecules on Ru, Rh and Ir, derived from measurements, the mean absolute error was 0.33 eV (29% of the mean size) in rev-vdW-DF2, 0.49 (43%) in r²SCAN+rVV10, 0.33 (29%) in optB88-vdW and 0.29 (25%) in RPBE. In rev-vdW-DF2, all of them were too strong. RPBE's error is mostly that of NH₃ and two alkanes, which it binds too weakly or not at all. In rev-vdW-DF2, 7 differences between them of over 0.2 eV (0.61 on average) were 25% off, and 100% had the right sign. So rev-vdW-DF2 missed our pass mark (0.2 eV and 25%, with differences under 50% off and 85% right in sign). Trends between faces are barely tested. No measured case had a halogen, a precursor or a large ligand, or was on Mo or a compound.", "In all 26 whole reactions that were checked against tabulated enthalpies (of metal halides, carbonyls and RuO₄), all four methods put the way from the gaseous precursor to the film too far uphill, by a mean 1.6 to 1.9 eV a molecule (47% to 57% of the mean size). Their spread doesn't show this error, and how it's shared among the steps is unknown.", "A random 75 early fragments were searched again, about three times as hard and from another seed. In rev-vdW-DF2 that found a state over 0.1 eV lower (3% of a mean formation energy) in 6 of them, by at most 0.8 eV. The larger ones among them had had about 50 to 65 starts on PET-MAD, where later ones have 112."], "first_starts_that_became_something_else_on_PET-MAD": {"CoH(CH2CHCH)(CO)*": 4, "Co(CH2CHCH)(CO)* + H*": 2, "Co(CH2CCH2)(CO)* + H*": 1}, "formation_energy_eV": {"reaction": "Co(solid) + 4 CH4(g) + H2O(g) → Co(CH2CHCH2)(CO)* + 6.5 H2(g)", "rev-vdW-DF2": 3.65, "r²SCAN+rVV10": 4.17, "optB88-vdW": 3.73, "RPBE": 5.42, "range": "1.77 eV, 42% of their mean size (0.52 eV without RPBE)", "signs": "agree"}, "in_rev-vdW-DF2": {"bonded": "Co to 2 Al and 2 Co; C to 1 Co (×3); C to 1 Al and 2 Co", "bonds_to_the_slab_Å": {"Co1–Al(s)": [2.24, 2.35], "Co1–Co(s)": [2.55, 2.59], "C2–Co(s)": [2.04], "C5–Co(s)": [2.18], "C7–Co(s)": [2.05], "C10–Co(s)": [1.88, 1.96], "C10–Al(s)": [2.29]}, "own_bonds_Å": {"Co1–C2": 2.05, "Co1–H3": 1.67, "C2–H3": 1.18, "C2–C5": 1.48, "C5–C7": 1.44, "Co1–C10": 2.01, "Co1–O11": 1.97, "C10–O11": 1.26}, "bader_charge_e": -1.71, "bader_charges_e": {"Co1": -0.25, "C2": -0.25, "C5": -0.2, "C7": -0.19, "C10": 0.16, "O11": -1.06}, "work_function_eV": {"clean": 5.0, "with_it": 4.65}, "d_band_centre_of_the_bonded_atoms_when_clean_eV": -0.72, "largest_move_of_a_slab_atom_Å": 0.3, "wavenumbers_cm-1": "99 126 156 175 215 232 286 311 321 348 395 404 422 458 515 699 741 882 903 934 948 1096 1161 1204 1320 1414 1427 1527 2153 2924 2970 2981 3058", "poses_and_their_eV_above_it_on_the_structures_mesh": [["Co to 2 Al and 2 Co; C to 1 Co (×3); C to 1 Al and 2 Co", 0.0], ["Co to 2 Al and 2 Co; C to 1 Co (×2); H to 1 Co", 0.02], ["Co to 2 Al and 2 Co; C to 1 Co (×4)", 0.04], ["Co to 2 Al and 2 Co; C to 1 Co", 0.07], ["Co to 2 Al and 2 Co; C to 1 Co (×2); C to 1 Al and 2 Co; H to 1 Co", 0.08]], "structure_Å": "Co1 0.00 0.00 1.56; C2 -1.78 0.93 1.98; H3 -1.05 0.45 2.78; H4 -1.96 1.91 2.44; C5 -3.02 0.12 1.87; H6 -3.93 0.64 2.21; C7 -3.05 -1.32 1.96; H8 -3.95 -1.77 2.38; H9 -2.12 -1.80 2.30; C10 0.59 -1.89 1.22; O11 0.61 -1.65 2.45; Al(s) -0.87 -0.96 -0.27; Al(s) 0.93 1.44 -0.04; Co(s) 1.65 -0.96 -0.14; Co(s) -1.55 1.37 0.00; Co(s) -3.28 -0.91 -0.03; Co(s) 0.15 -3.15 -0.11"}, "run_times": ["a search for a fragment's poses with the learned potential PET-MAD (75 atoms): 693 s on 16 vCPUs (AMD EPYC).", "relaxations with a learned potential, and not DFT (75 atoms): 24 s on one shared H100.", "rev-vdW-DF2 relaxation of a slab, 7 runs (64 to 75 atoms): 17 to 1,105 s each on 16 vCPUs (AMD EPYC, Intel Xeon).", "rev-vdW-DF2 single point on a slab, with a search for lower electronic states, 4 runs (64 to 75 atoms): 11 to 489 s each on 16 vCPUs (AMD EPYC).", "r²SCAN+rVV10 single point on a slab, with a search for lower electronic states, 2 runs (64 to 75 atoms): 62 to 119 s each on 16 vCPUs (AMD EPYC).", "optB88-vdW single point on a slab, with a search for lower electronic states, 2 runs (64 to 75 atoms): 23 to 83 s each on 16 vCPUs (AMD EPYC, Intel Xeon).", "RPBE single point on a slab, with a search for lower electronic states, 2 runs (64 to 75 atoms): 15 to 39 s each on 16 vCPUs (AMD EPYC).", "rev-vdW-DF2 force constants of an adsorbate by finite differences in the DFT code, 2 runs (75 atoms): 406 to 541 s each on 16 vCPUs (AMD EPYC)."]}